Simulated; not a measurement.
{"formula": "Al2BiP", "space_group": "I-42d", "property": "orbital make-up of the electronic states", "method": {"name": "r²SCAN+rVV10, with Löwdin's projections of the states", "program": "our DFT code", "known_error": "In our tests on 61 crystals, our DFT code and VASP agreed within 0.05 eV on a centre and 1 point on a share nine times in ten, but another choice of orbitals often changes a share by 10 to 60% of itself, and typically moves a centre by 0.1 eV, or by 0.3 for an early metal's d and 0.7 for a metal's p."}, "notes": ["Our DFT code projects the states on free atoms' orbitals, made orthogonal by Löwdin's method, and our own script averages over energy, so counts and shares are approximate.", "A shell's centre is the mean energy of the middle 80% of its filled states, over all its element's atoms, and its marks are the means around their 10% and 90% points. Its count includes its share of the bonds, so a formally empty shell has one too.", "Energies are from the valence-band top, and states are counted down to −17 eV. A shell may have gaps between its marks, so its centre is a mean and needn't be a level. Weight in a distant band can pull a mark far out, and the centre too.", "The shares of the highest filled and the lowest empty state are means over any states that are degenerate with them. Those within 0.3 eV can differ, since a flatter band nearby can outweigh that state.", "The rest of the states lies in shells that aren't named, such as most elements' outer s, or in no orbital, as between the atoms.", "These states are calculated without spin–orbit coupling, which would split Bi 6p.", "The remaining notes are on the crystal's structure and ground state.", "Without spin–orbit coupling, the gap in r²SCAN+rVV10 of a compound of Pb, Bi or Po can be far wider than the real one, as it is in PbTe and Bi₂Te₃.", "With spin–orbit coupling a gap in r²SCAN+rVV10 is usually too narrow, so it needn't be nearer the real one than the gap without."], "values": {"filled_shells": {"Al 3p": {"electrons_per_atom": 1.8, "centre_eV": null, "lower_mark_eV": null, "upper_mark_eV": -0.9}, "Bi 6s": {"electrons_per_atom": 1.5, "centre_eV": -10.7, "lower_mark_eV": -11.5, "upper_mark_eV": -7.7}, "Bi 6p": {"electrons_per_atom": 3.6, "centre_eV": -2.13, "lower_mark_eV": -5.2, "upper_mark_eV": -0.5}, "P 3p": {"electrons_per_atom": 3.9, "centre_eV": -3.42, "lower_mark_eV": -5.6, "upper_mark_eV": -1.2}}, "shares_within_0.3_eV_of_the_valence_band_top_percent": {"Bi 6p": 51, "P 3p": 24, "Al 3p": 22, "the rest": 3}, "shares_within_0.3_eV_of_the_conduction_band_bottom_percent": {"Al 3p": 64, "Bi 6s": 12, "Bi 6p": 2, "P 3p": 2, "the rest": 19}, "shares_of_the_highest_filled_state_percent": {"Bi 6p": 48, "P 3p": 29, "Al 3p": 20, "the rest": 3}, "shares_of_the_lowest_empty_state_percent": {"Al 3p": 70, "Bi 6s": 13, "the rest": 17}}, "structure": {"cell": {"a": 5.901, "c": 11.65}, "sites": [["Al", "8d", 0.297, 0.25, 0.125], ["Bi", "4a", 0, 0, 0], ["P", "4b", 0, 0, 0.5]], "relaxed_in": "r²SCAN+rVV10", "starting_structure": "a calculated one from the Alexandria database"}, "ground_state": {"method": "r²SCAN+rVV10", "program": "our DFT code", "energy_above_hull_meV_per_atom": 66, "magnetic_order": "none"}, "notes_on_the_results": {"notes": ["Part of Al 3p lies far down, among the s bands, which pull its lower mark down to −11.0 eV, and can pull its centre too, which comes out at −4.22 eV, so neither is given as a value."]}, "run_times": {"this_property": ["Our DFT code, r²SCAN+rVV10 single point with density of states (8 atoms, 5×5×5 k-mesh, 11×11×11 k-mesh for the density of states): 14 s on 16 vCPUs (AMD EPYC)."]}}